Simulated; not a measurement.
{"formula": "SrCa2Zn4", "space_group": "Immm", "property": "surface energy and work function", "of": {"face": "(0 0 1)", "termination": "Ca, with Zn at 0.95 Å beneath it as cut"}, "method": {"name": "r²SCAN on a slab", "program": "dft", "known_error": "In our r²SCAN tests, work functions were 0.2 eV too low on average and up to 0.7 (37 faces of 16 crystals), and five elements' mean surface energies within 21% of measurement; compounds' are untested."}, "notes": ["The surface stress is rough: in our test on one face of a metal, it went from 0.8 to 1.9 N/m with the mesh and the thickness.", "The cut breaks 21.1 Ca–Ca (3.89 Å) and 10.6 Ca–Zn (3.32 Å) bonds per nm², for the two new faces together.", "The slab is bare and stoichiometric. A learned potential (PET-OMat) chose its cut and starting positions, from which r²SCAN relaxed it. A reconstruction may have been missed, and no other thickness was tried."], "values": {"surface_energy_J_per_m2": 0.52, "work_function_eV": 2.69, "tensile_surface_stress_averaged_over_directions_N_per_m": 0.5, "outer_atoms_move_out_from_slab_middle_A": {"Ca": -0.05}}, "structure": {"cell": {"a": 4.232, "b": 4.474, "c": 19.035}, "sites": [["Sr", "2a", 0, 0, 0], ["Ca", "4j", 0.5, 0, 0.3124], ["Zn", "4i", 0, 0, 0.432], ["Zn", "4j", 0.5, 0, 0.1378]], "relaxed_in": "r²SCAN", "starting_structure": "a calculated one from the Alexandria database", "slab": {"atoms": 14, "thickness_A": 19.0, "surface_cell": {"a": 4.23, "b": 4.47, "gamma": 90.0}}}, "ground_state": {"method": "r²SCAN", "program": "dft", "energy_above_hull_meV_per_atom": 28, "magnetic_order": "none"}, "run_times": {"this_property": ["The learned potential PET-OMat, first guess at the structure, which DFT may not use (7 atoms): 9 s on 4 vCPUs (AMD EPYC).", "The learned potential PET-OMat, screening and relaxations of candidate slabs, 3 runs (at most 112 atoms): from 53 s (1 face) to 2.2 min (14 faces) on 16 vCPUs, summing to 4.1 min.", "r²SCAN relaxation in a fixed cell (14 atoms, 81 k-points, cell with vacuum, 4 steps): 27 s on 4 vCPUs (AMD EPYC 9R45).", "r²SCAN relaxation in a fixed cell, 5 runs (cell with vacuum, 4 steps): from 53 s to 2.4 min (both of those: 28 atoms, 36 k-points) on 16 vCPUs, summing to 6.6 min.", "r²SCAN single point, 2 runs: 45 s (14 atoms, 169 k-points, cell with vacuum) and 1.8 min (7 atoms, 1,183 k-points) on 4 vCPUs.", "r²SCAN single point, 9 runs: from 21 s (7 atoms, 1,248 k-points) to 2.5 min (28 atoms, 78 k-points, cell with vacuum) on 16 vCPUs, summing to 10 min.", "Together these used 5.8 vCPU-hours.", "These runs were for 6 cuts of its faces together."]}}